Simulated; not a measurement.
{"guest": "Ru", "face": "Ni(111)", "about": "Ru in place of Ni, from the face inwards. That bears on whether it gathers at the face of a growing film of Ni, or is buried in it.", "method": "Plane-wave PAW DFT in VASP 6.6.1, with its usual datasets at 450 eV. rev-vdW-DF2 made the structures, from the proposals of the learned potential PET-MAD. RPBE, BEEF-vdW and r²SCAN+rVV10 are single points on those, with all lengths scaled to each one's own lattice. The face is an ideal one, in a small cell with no other defect, and energies are electronic unless they say otherwise. The slab is Ni54, 10.1 Å thick with its lowest 18 atoms held, in a cell of 0.48 nm² by 23.6 Å. Its k-mesh is 3×3 for structures and 5×5 for energies, which are extrapolated from a Gaussian smearing of 0.2 eV, and have a dipole correction. The slab is a ferromagnet in every run, and rev-vdW-DF2's nonlocal term has its form for spin. Against rev-vdW-DF2's, lengths are +1.8% in RPBE, +1.2% in BEEF-vdW, -0.6% in r²SCAN+rVV10. The guest is counted from solid Ru, and the atom that it replaces from ferromagnetic solid Ni.", "search": "One Ni atom was replaced in each of 3 of its planes. At each site, PET-MAD relaxed 32 starts up to 1.5 Å off the site, and DFT the lowest one or two that stayed within 2.4 Å of it and left the other atoms on theirs. Any structure in which whole planes of the film had slid was set aside, even if lower, since these values are for the unfaulted film. The guest may be lower between the atoms, on top of the face, or where a neighbour has filled the site, none of which is sought here, and nor is any barrier.", "known_errors": ["Our check against measurements, mostly quoted ones, had only lone atoms in pure metals, with no halogen and only two on a lattice site. It added the interstitials' zero-point energies. For the deepest H's energy against the enthalpy of solution in the bulk, in 14 cases (H), rev-vdW-DF2 was off by a mean 0.11 eV (24% of their mean size), and by 21% in the changes between them, which met our mark. The first figure is 42% in RPBE, 52% in BEEF-vdW and 23% in r²SCAN+rVV10. For the face's state against the deepest, beside the enthalpy of segregation, in 15 cases (C, S, Si and H), rev-vdW-DF2 was off by a mean 0.29 eV (23% of their mean size), and by 56% in the changes between them, which missed our mark. The first figure is 25% in RPBE, 25% in BEEF-vdW and 30% in r²SCAN+rVV10. Those on a lattice site were off by 0.70 eV (50%) and 0.75 eV (79%), against measurements that we had marked beforehand as weak.", "In random samples, the differences between a case's states and tops moved by a mean 0.01 eV (1% of their mean size) and at most 0.10 eV, in 174 cases, with two more k-points each way in rev-vdW-DF2. Lone atoms' formation energies then moved by a mean 0.01 eV (1% of their mean size) and at most 0.14 eV, in 171 cases. The Bader charges' grid wasn't tested.", "Our DFT code, a second code with its own datasets, differed on the energies between states and tops by a mean 0.02 eV (1% of their mean size) and at most 0.14 eV, in 122 cases, and in r²SCAN+rVV10 by a mean 0.02 eV (1% of their mean size) and at most 0.15 eV, in 122 cases. It didn't repeat the formation energies.", "On lattice sites, a larger slab moved those differences in rev-vdW-DF2 by a mean 0.11 eV (13% of their mean size) and at most 0.53 eV, in 18 cases, and the formation energies by a mean 0.09 eV (5% of their mean size) and at most 0.59 eV, in 20 cases.", "Between the atoms, a larger slab moved those differences in rev-vdW-DF2 by a mean 0.08 eV (4% of their mean size) and at most 0.37 eV, in 9 cases, and the formation energies by a mean 0.05 eV (4% of their mean size) and at most 0.20 eV, in 9 cases.", "With three times the starts, on the same potential, 1 of 119 states and 1 of 15 tops were new or over 0.05 eV lower."], "sites": [{"site_under_the_outermost_atoms_Å": 0.0, "the_guest_lies": "in the site", "formation_energy_eV": {"rev-vdW-DF2": 0.56, "RPBE": 0.48, "BEEF-vdW": 0.49, "r²SCAN+rVV10": 0.52, "range": "0.08 eV, 16% of their mean size", "signs": "agree"}, "energy_over_that_at_4.0_Å_eV": {"rev-vdW-DF2": 0.03, "RPBE": 0.04, "BEEF-vdW": 0.04, "r²SCAN+rVV10": 0.05, "range": "0.02 eV, of values near zero", "signs": "too near zero to tell"}, "in_rev-vdW-DF2": {"move_off_the_site_Å": 0.05, "height_over_the_clean_face's_outermost_atoms_Å": 0.05, "nearest_neighbours_Å": {"Ni": [2.48, 2.48, 2.48, 2.48, 2.48, 2.48, 2.5, 2.5, 2.5]}, "bader_charge_e": -0.05, "largest_move_of_a_film_atom_Å": 0.03, "change_of_the_cell's_moment_μB": 0.5, "it_and_its_neighbours_Å": "Ru 0.00 0.00 0.05; Ni 1.24 -2.15 0.02; Ni -1.24 2.15 0.02; Ni -2.48 0.00 0.02; Ni 1.24 2.15 0.02; Ni 2.48 0.00 0.02; Ni -1.24 -2.15 0.02; Ni -1.24 0.72 -1.99; Ni 1.24 0.72 -1.99; Ni 0.00 -1.43 -1.99"}}, {"site_under_the_outermost_atoms_Å": 2.0, "the_guest_lies": "in the site", "formation_energy_eV": {"rev-vdW-DF2": 0.5, "RPBE": 0.43, "BEEF-vdW": 0.44, "r²SCAN+rVV10": 0.47, "range": "0.07 eV, 15% of their mean size", "signs": "agree"}, "energy_over_that_at_4.0_Å_eV": {"rev-vdW-DF2": -0.02, "RPBE": -0.02, "BEEF-vdW": -0.02, "r²SCAN+rVV10": 0.0, "range": "0.02 eV, of values near zero", "signs": "too near zero to tell"}, "in_rev-vdW-DF2": {"move_off_the_site_Å": 0.07, "height_over_the_clean_face's_outermost_atoms_Å": -1.93, "nearest_neighbours_Å": {"Ni": [2.47, 2.47, 2.47, 2.48, 2.48, 2.48, 2.48, 2.48, 2.48, 2.53, 2.53, 2.53]}, "bader_charge_e": 0.0, "largest_move_of_a_film_atom_Å": 0.08, "change_of_the_cell's_moment_μB": -0.1, "it_and_its_neighbours_Å": "Ru 0.00 0.00 -1.93; Ni 1.25 -0.72 0.08; Ni -1.25 -0.72 0.08; Ni 0.00 1.45 0.08; Ni 1.24 -2.15 -1.98; Ni 2.48 0.00 -1.98; Ni -1.24 -2.15 -1.98; Ni 1.24 2.15 -1.98; Ni -2.48 0.00 -1.98; Ni -1.24 2.15 -1.98; Ni -1.24 0.72 -4.01; Ni 0.00 -1.43 -4.01; Ni 1.24 0.72 -4.01"}}, {"site_under_the_outermost_atoms_Å": 4.0, "the_guest_lies": "in the site", "formation_energy_eV": {"rev-vdW-DF2": 0.52, "RPBE": 0.45, "BEEF-vdW": 0.45, "r²SCAN+rVV10": 0.47, "range": "0.07 eV, 15% of their mean size", "signs": "agree"}, "in_rev-vdW-DF2": {"move_off_the_site_Å": 0.03, "height_over_the_clean_face's_outermost_atoms_Å": -3.98, "nearest_neighbours_Å": {"Ni": [2.48, 2.48, 2.48, 2.48, 2.48, 2.48, 2.5, 2.5, 2.5, 2.5, 2.5, 2.51]}, "bader_charge_e": -0.03, "largest_move_of_a_film_atom_Å": 0.07, "change_of_the_cell's_moment_μB": -0.1, "it_and_its_neighbours_Å": "Ru 0.00 0.00 -3.98; Ni -2.48 0.00 -3.98; Ni -1.24 -2.15 -3.98; Ni -1.24 2.15 -3.98; Ni 1.24 -2.15 -3.98; Ni 2.48 0.00 -3.98; Ni 1.24 2.15 -3.98; Ni -1.25 -0.72 -1.94; Ni 1.25 -0.72 -1.94; Ni 0.00 1.44 -1.94; Ni -1.24 0.72 -6.03; Ni 0.00 -1.44 -6.03; Ni 1.25 0.72 -6.03"}}], "run_times": ["rev-vdW-DF2 single points on a crystal at several volumes in VASP, 2 runs (1 to 2 atoms): 356 to 370 s each on 16 vCPUs (AMD EPYC).", "RPBE single points on a crystal at several volumes in VASP, 2 runs (1 to 2 atoms): 41 to 45 s each on 16 vCPUs (AMD EPYC).", "BEEF-vdW single points on a crystal at several volumes in VASP, 2 runs (1 to 2 atoms): 380 to 384 s each on 16 vCPUs (AMD EPYC).", "r²SCAN+rVV10 single points on a crystal at several volumes in VASP, 2 runs (1 to 2 atoms): 106 to 132 s each on 16 vCPUs (AMD EPYC).", "a search with the learned potential PET-MAD, 4 runs (54 atoms): 38 to 63 s each on 16 vCPUs (AMD EPYC, Intel Xeon).", "rev-vdW-DF2 relaxation of a slab in VASP, with the learned potential PET-MAD choosing the steps, 5 runs (54 atoms): 1,285 to 2,095 s each on 16 vCPUs (AMD EPYC).", "rev-vdW-DF2 single point on a slab in VASP, with Bader's charges by critic2, 4 runs (54 atoms): 1,772 to 4,289 s each on 16 vCPUs (AMD EPYC, Intel Xeon).", "RPBE, BEEF-vdW and r²SCAN+rVV10 single points on a slab in VASP, 4 runs (54 atoms): 6,149 to 14,018 s each on 16 vCPUs (AMD EPYC, Intel Xeon)."]}